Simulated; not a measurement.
{"material": "YAs on ZnTe(001)", "family": "semiconductors under one contact", "design": {"semiconductor": "ZnTe", "face": "(001)", "contact": "YAs"}, "name": "YAs on ZnTe(001)", "semiconductor": "ZnTe", "semiconductor_face": "(001)", "contact": "YAs", "contact_structure": "rock salt", "contact_space_group": "Fm-3m", "spin": "none, so any magnetic order is left out", "terminating_element": null, "segregated_element": null, "method": "Periodic cells of alternating semiconductor and contact, each with two interfaces and its own orientation of the contact, which takes the strain. The learned potential PET-MAD chose each cell's endings and arrangement. Our DFT code then relaxed all but the semiconductor's middle in r²SCAN (PAW, 480 eV). A barrier joins r²SCAN's Fermi level to the bulk's HSE06 band edges through the electrostatic potential in that middle, with spin–orbit coupling in the valence edge. It and the interface energy are means of the cell's two interfaces. The interface energy is against the bulk semiconductor and the strained contact, whose strain energy is the learned potential's, at the chemical potentials given, which are in the middle of any range that is left free, and against the pure element for any added atoms. That with no reservoir has each cell at the potentials that favour it least, of those that the two crystals allow. A relaxation has settled once its forces are under 0.12 eV/Å and the next step promises under 0.03 eV, or once they are under 0.35 eV/Å and two steps have gained under 0.03 eV.", "check_against_measurements": {"summary": "The calculated electron barriers were compared with 84 published values, for cleanly laid metals and a few silicides on 16 semiconductors, and their difference between two semiconductors under one contact was 0.42 eV off (root mean square), or 0.38 eV without two partly finished cases. Diamond, SiC, GaN and ZnO were then set aside, as their barriers had been 0.6 to 1.2 eV off in separate checks of changing the contact, and on the other eleven it was 0.30 eV off, against 0.58 eV for predicting none, with barriers that were 0.16 eV too low on average, and nearly 0.4 eV on ZnS, ZnTe and CdTe. The difference between two contacts on one III–V crystal was worse than predicting none, and so was that between two nitrides or other such compounds on Si or Ge. On Ge, counting a later comparison, six of the seven contacts that were calculated under 0.35 eV measure 0.49 to 0.60. The ordered alloys, InAs, GaSb, AlSb, AlP, BP, BAs, BeTe, CdSe, the polar faces of CdS, compound contacts on any of these but Si and Ge, hole barriers, interface energies and the effect of changing the face are unchecked.", "properties": {"electron barrier": {"bar": "missed, with an error in a change of 0.42 eV, against a bar of 0.40 and 1.50 for predicting no change, once two partly finished cases are counted", "least_change_taken_as_resolved": "0.45 eV"}}, "failed": {"a barrier's change between two contacts on one III–V crystal": "an error in a change of 0.22 eV, against a bar of 0.40 and 0.17 for predicting no change", "a barrier's change between two nitrides or other such compounds on Si or Ge": "an error in a change of 0.36 eV, against a bar of 0.40 and 0.26 for predicting no change"}}, "notes": ["arsenic's chemical potential is against its layers as r²SCAN relaxed them, which lie much further apart than in grey arsenic", "every interface is clean and at 0 K; the search lets the outer 3 to 4 Å of each crystal mix, which for a reactive metal can take up most or all of the contact, as that may be only 11 Å thick", "the search is short and can miss the lowest arrangement, and the barriers have no image lowering or band bending", "the k-mesh is shifted to leave out the zone's centre, so states at a band's very edge aren't sampled; a negative barrier means that the Fermi level lies in the band, and its size is rough", "VASP supplied the band edges' small steps from the k-mesh to the true extrema, and the spin–orbit shift"], "caution": "Some of these results are doubtful; see the notes after them.", "electron_barrier_eV": 0.97, "hole_barrier_eV": 0.99, "hse06_band_gap_eV": 1.96, "interface_energy_J_per_m2": 0.26, "interface_energy_with_no_reservoir_J_per_m2": 1.17, "values_are": "means over the cells", "cells_without_a_result": 0, "barrier_standard_error_eV": 0.36, "barrier_standard_error_is": "from the difference between a cell's two interfaces", "chemical_potentials_against_the_elements_eV": {"Zn": -0.57, "Te": -0.57, "Y": -1.83, "As": -1.83}, "cells": [{"contact_face": "(110)", "contact_strains_percent": [5.0, -1.0], "area_angstrom2": 74.8, "formula": "As17Te38Y21Zn33", "electron_barrier_eV": 1.51, "hole_barrier_eV": 0.45, "interface_energy_J_per_m2": 0.25, "rough_electron_barriers_at_the_semiconductors_upper_and_lower_faces_from_the_field_in_its_middle_eV": [1.76, 1.26], "k_mesh": [4, 2, 1], "largest_force_eV_per_angstrom": 0.04, "relaxation_settled": true, "thickest_mixed_layer_angstrom": 0.0, "contact_atoms": 38, "contact_atoms_over_3.6_angstrom_from_the_semiconductors": 24, "structure_from_the_learned_potential": {"lattice_angstrom": [[4.324, 4.324, 0.0], [-8.647, 8.647, 0.0], [-3.613, 0.051, 41.656]], "species": ["As", "As", "Y", "As", "Y", "Y", "Y", "As", "Y", "Y", "Te", "Te", "Te", "Te", "Zn", "Te", "Zn", "Zn", "Zn", "Te", "Te", "Te", "Te", "Zn", "Zn", "Zn", "Zn", "Te", "Te", "Te", "Te", "Zn", "Zn", "Zn", "Zn", "Te", "Te", "Te", "Te", "Zn", "Zn", "Zn", "Zn", "Te", "Te", "Te", "Te", "Zn", "Zn", "Zn", "Zn", "Te", "Te", "Te", "Te", "Zn", "Zn", "Zn", "Zn", "Te", "Te", "Te", "Te", "Zn", "Zn", "Zn", "Zn", "Te", "Te", "Te", "Te", "Zn", "Zn", "Zn", "Zn", "Te", "Zn", "Te", "Te", "Te", "Te", "Y", "As", "Y", "Y", "Y", "Y", "As", "As", "As", "Y", "Y", "As", "Y", "As", "Y", "As", "Y", "As", "Y", "As", "Y", "As", "Y", "As", "Y", "As", "Y", "As"], "cartesian_positions_angstrom": [[-5.687, 7.869, -17.506], [-2.743, 4.982, -17.499], [2.26, 4.252, -17.521], [0.087, 2.085, -17.432], [-3.482, 10.01, -17.466], [-0.625, 7.198, -17.454], [-4.164, 6.481, -15.507], [-2.067, 8.575, -15.452], [-1.336, 3.593, -15.424], [-7.116, 9.191, -15.384], [-5.012, 11.421, -15.241], [0.844, 5.709, -15.246], [-5.598, 7.771, -13.238], [-3.18, 4.668, -13.178], [-1.685, 9.502, -13.208], [0.13, 2.174, -13.053], [-2.4, 6.253, -11.313], [-1.766, 2.252, -11.311], [1.748, 2.106, -11.022], [-2.178, 8.648, -10.402], [2.178, 4.39, -9.876], [-6.559, 8.503, -9.913], [-2.072, 4.237, -9.664], [-4.334, 8.675, -8.565], [-0.171, 8.649, -8.539], [-8.576, 8.647, -8.314], [0.1, 4.363, -8.221], [0.008, 2.162, -6.814], [-0.018, 6.572, -6.867], [-4.327, 6.491, -6.976], [-4.314, 10.759, -6.895], [-2.162, 10.809, -5.35], [2.162, 2.162, -5.35], [2.162, 6.486, -5.35], [-2.162, 6.486, -5.35], [-6.486, 8.647, -3.822], [2.162, 4.324, -3.822], [-2.162, 4.324, -3.822], [-2.162, 8.647, -3.822], [0.0, 8.647, -2.293], [-4.324, 8.647, -2.293], [4.324, 4.324, -2.293], [0.0, 4.324, -2.293], [-4.324, 6.486, -0.764], [-4.324, 10.809, -0.764], [0.0, 2.162, -0.764], [0.0, 6.486, -0.764], [2.162, 6.486, 0.764], [-2.162, 6.486, 0.764], [-2.162, 10.809, 0.764], [2.162, 2.162, 0.764], [-2.162, 4.324, 2.293], [-2.162, 8.647, 2.293], [-6.486, 8.647, 2.293], [2.162, 4.324, 2.293], [4.324, 4.324, 3.822], [0.0, 4.324, 3.822], [0.0, 8.647, 3.822], [-4.324, 8.647, 3.822], [0.0, 2.162, 5.35], [0.0, 6.486, 5.35], [-4.324, 6.486, 5.35], [-4.324, 10.809, 5.35], [-2.141, 10.765, 7.007], [2.217, 2.083, 6.91], [2.125, 6.629, 6.842], [-2.161, 6.535, 6.818], [2.104, 4.375, 8.219], [-2.343, 8.544, 8.39], [-2.217, 4.425, 8.429], [-6.317, 8.661, 8.692], [0.003, 0.824, 9.418], [0.048, 3.817, 9.79], [-0.155, 8.334, 9.788], [-0.955, 2.118, 11.268], [0.654, 6.244, 11.47], [-6.309, 8.099, 11.588], [-1.691, 9.744, 11.677], [3.769, 3.627, 11.702], [-2.717, 5.776, 13.745], [0.043, 2.868, 13.744], [-0.599, 7.965, 13.859], [-5.645, 8.728, 13.888], [-3.478, 10.767, 13.928], [2.23, 4.998, 13.955], [-4.251, 7.235, 15.911], [1.559, 1.373, 15.952], [0.815, 6.493, 15.945], [-2.042, 9.346, 15.956], [3.687, 3.585, 15.96], [-1.371, 4.334, 16.042], [-0.628, 7.925, 18.014], [0.099, 2.867, 18.014], [-3.504, 10.792, 18.011], [-2.805, 5.776, 18.021], [2.255, 5.032, 18.013], [-5.668, 8.631, 18.018], [-4.228, 7.197, 20.077], [0.814, 6.474, 20.064], [1.532, 1.432, 20.069], [-2.066, 9.356, 20.07], [-1.352, 4.317, 20.071], [3.694, 3.594, 20.062], [-3.51, 10.805, 22.114], [-2.792, 5.762, 22.119], [2.244, 5.036, 22.131], [-5.671, 8.643, 22.109], [-0.616, 7.909, 22.126], [0.086, 2.864, 22.112]]}, "structure_relaxed_in_r2scan": {"lattice_angstrom": [[4.324, 4.324, 0.0], [-8.647, 8.647, 0.0], [-3.611, 0.058, 41.659]], "species": ["As", "As", "Y", "As", "Y", "Y", "Y", "As", "Y", "Y", "Te", "Te", "Te", "Te", "Zn", "Te", "Zn", "Zn", "Zn", "Te", "Te", "Te", "Te", "Zn", "Zn", "Zn", "Zn", "Te", "Te", "Te", "Te", "Zn", "Zn", "Zn", "Zn", "Te", "Te", "Te", "Te", "Zn", "Zn", "Zn", "Zn", "Te", "Te", "Te", "Te", "Zn", "Zn", "Zn", "Zn", "Te", "Te", "Te", "Te", "Zn", "Zn", "Zn", "Zn", "Te", "Te", "Te", "Te", "Zn", "Zn", "Zn", "Zn", "Te", "Te", "Te", "Te", "Zn", "Zn", "Zn", "Zn", "Te", "Zn", "Te", "Te", "Te", "Te", "Y", "As", "Y", "Y", "Y", "Y", "As", "As", "As", "Y", "Y", "As", "Y", "As", "Y", "As", "Y", "As", "Y", "As", "Y", "As", "Y", "As", "Y", "As", "Y", "As"], "cartesian_positions_angstrom": [[-5.688, 7.869, -17.51], [-2.749, 4.986, -17.491], [2.256, 4.251, -17.507], [0.082, 2.086, -17.434], [-3.478, 10.01, -17.474], [-0.635, 7.196, -17.463], [-4.16, 6.503, -15.52], [-2.079, 8.57, -15.439], [-1.342, 3.583, -15.408], [-7.126, 9.21, -15.386], [-4.986, 11.411, -15.229], [0.828, 5.71, -15.236], [-5.611, 7.784, -13.247], [-3.169, 4.699, -13.187], [-1.666, 9.517, -13.212], [0.128, 2.16, -13.046], [-2.38, 6.25, -11.291], [-1.77, 2.252, -11.311], [1.768, 2.096, -11.022], [-2.188, 8.65, -10.408], [2.183, 4.379, -9.885], [-6.558, 8.486, -9.912], [-2.074, 4.233, -9.661], [-4.35, 8.669, -8.551], [-0.188, 8.642, -8.547], [-8.569, 8.649, -8.309], [0.11, 4.361, -8.22], [0.011, 2.16, -6.814], [-0.02, 6.57, -6.865], [-4.329, 6.486, -6.975], [-4.315, 10.761, -6.893], [-2.162, 10.809, -5.35], [2.162, 2.162, -5.35], [2.162, 6.486, -5.35], [-2.162, 6.486, -5.35], [-6.486, 8.647, -3.822], [2.162, 4.324, -3.822], [-2.162, 4.324, -3.822], [-2.162, 8.647, -3.822], [0.0, 8.647, -2.293], [-4.324, 8.647, -2.293], [4.324, 4.324, -2.293], [0.0, 4.324, -2.293], [-4.324, 6.486, -0.764], [-4.324, 10.809, -0.764], [0.0, 2.162, -0.764], [0.0, 6.486, -0.764], [2.162, 6.486, 0.764], [-2.162, 6.486, 0.764], [-2.162, 10.809, 0.764], [2.162, 2.162, 0.764], [-2.162, 4.324, 2.293], [-2.162, 8.647, 2.293], [-6.486, 8.647, 2.293], [2.162, 4.324, 2.293], [4.324, 4.324, 3.822], [0.0, 4.324, 3.822], [0.0, 8.647, 3.822], [-4.324, 8.647, 3.822], [0.0, 2.162, 5.35], [0.0, 6.486, 5.35], [-4.324, 6.486, 5.35], [-4.324, 10.809, 5.35], [-2.137, 10.759, 7.001], [2.219, 2.089, 6.903], [2.123, 6.641, 6.847], [-2.16, 6.547, 6.807], [2.086, 4.376, 8.218], [-2.344, 8.543, 8.382], [-2.21, 4.438, 8.437], [-6.316, 8.663, 8.698], [-0.014, 0.727, 9.43], [0.044, 3.802, 9.786], [-0.156, 8.35, 9.764], [-0.929, 2.116, 11.278], [0.671, 6.272, 11.468], [-6.265, 8.049, 11.595], [-1.772, 9.712, 11.687], [3.752, 3.635, 11.703], [-2.73, 5.793, 13.716], [0.043, 2.854, 13.75], [-0.594, 7.973, 13.851], [-5.628, 8.74, 13.882], [-3.5, 10.779, 13.957], [2.208, 5.003, 13.945], [-4.248, 7.245, 15.919], [1.559, 1.374, 15.965], [0.806, 6.498, 15.944], [-2.046, 9.36, 15.959], [3.674, 3.593, 15.96], [-1.388, 4.335, 16.027], [-0.631, 7.932, 18.02], [0.097, 2.879, 18.0], [-3.509, 10.798, 18.017], [-2.804, 5.779, 18.016], [2.244, 5.036, 18.02], [-5.672, 8.632, 18.018], [-4.23, 7.2, 20.078], [0.809, 6.482, 20.067], [1.527, 1.438, 20.068], [-2.071, 9.36, 20.072], [-1.354, 4.322, 20.074], [3.691, 3.6, 20.062], [-3.511, 10.81, 22.115], [-2.793, 5.762, 22.129], [2.242, 5.039, 22.126], [-5.672, 8.647, 22.11], [-0.623, 7.917, 22.126], [0.083, 2.87, 22.119]]}}, {"contact_face": "(100)", "contact_strains_percent": [5.0, 5.0], "area_angstrom2": 93.5, "formula": "As21Te47Y26Zn40", "electron_barrier_eV": 0.89, "hole_barrier_eV": 1.07, "interface_energy_J_per_m2": 0.15, "rough_electron_barriers_at_the_semiconductors_upper_and_lower_faces_from_the_field_in_its_middle_eV": [0.13, 1.65], "k_mesh": [4, 4, 1], "largest_force_eV_per_angstrom": 0.06, "relaxation_settled": true, "thickest_mixed_layer_angstrom": 2.9, "contact_atoms": 47, "contact_atoms_over_3.6_angstrom_from_the_semiconductors": 31, "structure_from_the_learned_potential": {"lattice_angstrom": [[4.324, 8.647, 0.0], [-8.647, 4.324, 0.0], [-0.409, -0.037, 42.196]], "species": ["Y", "As", "Y", "Y", "As", "Y", "Y", "As", "As", "As", "As", "As", "As", "Y", "Y", "Y", "Y", "Y", "Te", "Te", "Te", "Te", "Te", "Te", "Zn", "Zn", "Zn", "Zn", "Zn", "Te", "Te", "Te", "Te", "Te", "Zn", "Zn", "Zn", "Zn", "Zn", "Te", "Te", "Te", "Te", "Te", "Zn", "Zn", "Zn", "Zn", "Zn", "Te", "Te", "Te", "Te", "Te", "Zn", "Zn", "Zn", "Zn", "Zn", "Te", "Te", "Te", "Te", "Te", "Zn", "Zn", "Zn", "Zn", "Zn", "Te", "Te", "Te", "Te", "Te", "Zn", "Zn", "Zn", "Zn", "Zn", "Te", "Te", "Te", "Te", "Te", "Zn", "Zn", "Zn", "Zn", "Zn", "Te", "Te", "Te", "Te", "Te", "Zn", "Zn", "Zn", "Zn", "Zn", "Te", "Te", "Te", "Te", "Y", "Te", "As", "Te", "Y", "As", "Y", "Y", "As", "Y", "Y", "As", "Y", "As", "As", "As", "Y", "Y", "Y", "As", "Y", "Y", "Y", "Y", "Y", "Y", "As", "As", "As", "As", "As"], "cartesian_positions_angstrom": [[-0.551, 4.648, -18.939], [-0.11, 7.701, -18.902], [-3.114, 8.134, -18.913], [2.894, 7.25, -18.906], [-2.7, 11.15, -18.879], [-4.006, 2.084, -18.912], [-6.603, 5.519, -18.906], [-3.574, 5.093, -18.88], [-0.997, 1.643, -18.872], [-6.169, 8.544, -18.835], [-3.044, 8.188, -16.125], [2.83, 7.218, -16.099], [-6.608, 5.493, -16.087], [-0.102, 7.667, -15.964], [-2.916, 11.144, -15.936], [-3.744, 5.318, -15.939], [-0.805, 1.41, -15.929], [-5.924, 8.516, -15.904], [-0.56, 4.605, -15.915], [-4.014, 2.14, -15.768], [-4.379, 6.448, -13.149], [-4.173, 10.718, -13.092], [-0.065, 2.037, -13.026], [0.031, 7.248, -12.973], [-2.179, 6.632, -11.728], [2.201, 6.551, -11.712], [-6.49, 6.368, -11.642], [-1.66, 2.156, -11.087], [-2.669, 10.73, -11.07], [2.158, 4.327, -10.102], [-2.171, 4.451, -10.005], [-6.469, 4.336, -9.885], [2.191, 8.581, -9.856], [-2.176, 8.549, -9.812], [0.04, 4.354, -8.511], [-4.427, 8.635, -8.435], [-4.281, 4.327, -8.41], [-8.627, 4.335, -8.338], [0.023, 8.636, -8.353], [0.01, 10.818, -6.87], [-4.336, 6.486, -6.872], [-4.331, 10.788, -6.861], [0.005, 2.215, -6.886], [0.006, 6.454, -6.867], [2.162, 6.486, -5.35], [-2.162, 2.162, -5.35], [-2.162, 6.486, -5.35], [-2.162, 10.809, -5.35], [-6.486, 6.486, -5.35], [2.162, 8.647, -3.822], [-2.162, 4.324, -3.822], [-2.162, 8.647, -3.822], [-6.486, 4.324, -3.822], [-6.486, 8.647, -3.822], [-4.324, 8.647, -2.293], [0.0, 0.0, -2.293], [0.0, 4.324, -2.293], [0.0, 8.647, -2.293], [-4.324, 4.324, -2.293], [-4.324, 10.809, -0.764], [0.0, 2.162, -0.764], [0.0, 6.486, -0.764], [0.0, 10.809, -0.764], [-4.324, 6.486, -0.764], [-2.162, 6.486, 0.764], [-2.162, 10.809, 0.764], [-6.486, 6.486, 0.764], [2.162, 6.486, 0.764], [-2.162, 2.162, 0.764], [-2.162, 8.647, 2.293], [-6.486, 4.324, 2.293], [-6.486, 8.647, 2.293], [2.162, 8.647, 2.293], [-2.162, 4.324, 2.293], [0.0, 4.324, 3.822], [0.0, 8.647, 3.822], [-4.324, 4.324, 3.822], [-4.324, 8.647, 3.822], [-8.647, 4.324, 3.822], [0.0, 6.486, 5.35], [0.0, 10.809, 5.35], [-4.324, 6.486, 5.35], [-4.324, 10.809, 5.35], [0.0, 2.162, 5.35], [-6.484, 6.512, 6.899], [2.161, 6.385, 6.873], [-2.15, 2.149, 6.832], [-2.165, 6.507, 6.799], [-2.171, 10.878, 6.858], [2.226, 8.589, 8.331], [-2.02, 4.343, 8.34], [-2.312, 8.67, 8.354], [-6.625, 4.369, 8.487], [-6.488, 8.616, 8.596], [-4.28, 4.788, 9.407], [-0.067, 8.153, 9.406], [-4.288, 8.625, 10.131], [-0.042, 4.403, 10.155], [2.72, 8.06, 10.949], [-4.237, 6.262, 11.515], [0.337, 6.746, 11.525], [-1.024, 2.106, 11.56], [-3.814, 10.893, 11.594], [-7.051, 5.048, 11.618], [-0.11, 10.653, 14.363], [-6.957, 5.478, 14.52], [-3.548, 8.15, 14.551], [-0.36, 7.433, 14.662], [-0.958, 4.609, 14.692], [-3.898, 5.076, 14.662], [-1.258, 1.639, 14.672], [2.475, 7.225, 14.746], [-3.347, 11.235, 14.722], [1.929, 4.276, 14.826], [-3.995, 5.06, 17.493], [-6.995, 5.475, 17.523], [-0.536, 7.683, 17.516], [-1.393, 1.614, 17.531], [-3.106, 11.124, 17.54], [-0.986, 4.621, 17.571], [-0.095, 10.67, 17.578], [2.489, 7.261, 17.593], [-6.572, 8.501, 17.575], [-3.524, 8.107, 17.625], [-0.512, 7.65, 20.434], [-3.125, 11.129, 20.456], [-1.375, 1.595, 20.448], [-3.995, 5.065, 20.441], [2.07, 4.187, 20.478], [-0.086, 10.691, 20.411], [-7.01, 5.498, 20.382], [-0.957, 4.636, 20.407], [-3.558, 8.088, 20.418], [2.505, 7.216, 20.42]]}, "structure_relaxed_in_r2scan": {"lattice_angstrom": [[4.324, 8.647, 0.0], [-8.647, 4.324, 0.0], [-0.402, -0.037, 42.197]], "species": ["Y", "As", "Y", "Y", "As", "Y", "Y", "As", "As", "As", "As", "As", "As", "Y", "Y", "Y", "Y", "Y", "Te", "Te", "Te", "Te", "Te", "Te", "Zn", "Zn", "Zn", "Zn", "Zn", "Te", "Te", "Te", "Te", "Te", "Zn", "Zn", "Zn", "Zn", "Zn", "Te", "Te", "Te", "Te", "Te", "Zn", "Zn", "Zn", "Zn", "Zn", "Te", "Te", "Te", "Te", "Te", "Zn", "Zn", "Zn", "Zn", "Zn", "Te", "Te", "Te", "Te", "Te", "Zn", "Zn", "Zn", "Zn", "Zn", "Te", "Te", "Te", "Te", "Te", "Zn", "Zn", "Zn", "Zn", "Zn", "Te", "Te", "Te", "Te", "Te", "Zn", "Zn", "Zn", "Zn", "Zn", "Te", "Te", "Te", "Te", "Te", "Zn", "Zn", "Zn", "Zn", "Zn", "Te", "Te", "Te", "Te", "Y", "Te", "As", "Te", "Y", "As", "Y", "Y", "As", "Y", "Y", "As", "Y", "As", "As", "As", "Y", "Y", "Y", "As", "Y", "Y", "Y", "Y", "Y", "Y", "As", "As", "As", "As", "As"], "cartesian_positions_angstrom": [[-0.559, 4.655, -18.933], [-0.112, 7.708, -18.909], [-3.115, 8.143, -18.888], [2.888, 7.253, -18.891], [-2.702, 11.163, -18.886], [-4.006, 2.093, -18.896], [-6.599, 5.529, -18.881], [-3.577, 5.092, -18.886], [-1.003, 1.65, -18.877], [-6.169, 8.55, -18.842], [-3.052, 8.197, -16.103], [2.825, 7.235, -16.092], [-6.613, 5.51, -16.067], [-0.101, 7.671, -15.969], [-2.917, 11.152, -15.951], [-3.742, 5.342, -15.933], [-0.809, 1.438, -15.929], [-5.932, 8.532, -15.912], [-0.576, 4.621, -15.926], [-4.018, 2.141, -15.76], [-4.354, 6.283, -13.101], [-4.193, 10.649, -13.113], [-0.07, 2.112, -13.021], [0.037, 7.25, -12.967], [-2.163, 6.608, -11.727], [2.211, 6.559, -11.715], [-6.506, 6.378, -11.637], [-1.663, 2.162, -11.077], [-2.68, 10.722, -11.09], [2.159, 4.329, -10.096], [-2.163, 4.445, -9.975], [-6.482, 4.327, -9.891], [2.199, 8.58, -9.853], [-2.178, 8.543, -9.821], [0.046, 4.355, -8.508], [-4.422, 8.63, -8.443], [-4.288, 4.323, -8.414], [-8.626, 4.333, -8.335], [0.02, 8.64, -8.366], [0.008, 10.817, -6.861], [-4.339, 6.484, -6.861], [-4.328, 10.783, -6.852], [0.006, 2.213, -6.87], [0.01, 6.46, -6.858], [2.162, 6.486, -5.35], [-2.162, 2.162, -5.35], [-2.162, 6.486, -5.35], [-2.162, 10.809, -5.35], [-6.486, 6.486, -5.35], [2.162, 8.647, -3.822], [-2.162, 4.324, -3.822], [-2.162, 8.647, -3.822], [-6.486, 4.324, -3.822], [-6.486, 8.647, -3.822], [-4.324, 8.647, -2.293], [0.0, 0.0, -2.293], [0.0, 4.324, -2.293], [0.0, 8.647, -2.293], [-4.324, 4.324, -2.293], [-4.324, 10.809, -0.764], [0.0, 2.162, -0.764], [0.0, 6.486, -0.764], [0.0, 10.809, -0.764], [-4.324, 6.486, -0.764], [-2.162, 6.486, 0.764], [-2.162, 10.809, 0.764], [-6.486, 6.486, 0.764], [2.162, 6.486, 0.764], [-2.162, 2.162, 0.764], [-2.162, 8.647, 2.293], [-6.486, 4.324, 2.293], [-6.486, 8.647, 2.293], [2.162, 8.647, 2.293], [-2.162, 4.324, 2.293], [0.0, 4.324, 3.822], [0.0, 8.647, 3.822], [-4.324, 4.324, 3.822], [-4.324, 8.647, 3.822], [-8.647, 4.324, 3.822], [0.0, 6.486, 5.35], [0.0, 10.809, 5.35], [-4.324, 6.486, 5.35], [-4.324, 10.809, 5.35], [0.0, 2.162, 5.35], [-6.484, 6.503, 6.912], [2.161, 6.397, 6.884], [-2.154, 2.143, 6.839], [-2.162, 6.497, 6.807], [-2.164, 10.886, 6.861], [2.207, 8.593, 8.335], [-2.026, 4.338, 8.341], [-2.315, 8.67, 8.336], [-6.633, 4.359, 8.478], [-6.5, 8.621, 8.578], [-4.293, 4.809, 9.392], [-0.088, 8.14, 9.406], [-4.3, 8.627, 10.113], [-0.039, 4.416, 10.16], [2.758, 8.047, 10.961], [-4.266, 6.286, 11.487], [0.375, 6.766, 11.521], [-1.013, 2.106, 11.546], [-3.804, 10.872, 11.575], [-7.058, 5.049, 11.689], [-0.108, 10.664, 14.358], [-6.959, 5.48, 14.532], [-3.542, 8.143, 14.558], [-0.368, 7.449, 14.716], [-0.956, 4.62, 14.672], [-3.888, 5.071, 14.715], [-1.269, 1.638, 14.7], [2.476, 7.234, 14.719], [-3.337, 11.237, 14.75], [1.936, 4.287, 14.847], [-3.988, 5.057, 17.509], [-6.996, 5.487, 17.56], [-0.532, 7.687, 17.525], [-1.384, 1.615, 17.531], [-3.1, 11.127, 17.545], [-0.971, 4.609, 17.577], [-0.098, 10.674, 17.595], [2.497, 7.265, 17.597], [-6.571, 8.505, 17.574], [-3.53, 8.113, 17.647], [-0.511, 7.65, 20.452], [-3.127, 11.129, 20.472], [-1.376, 1.603, 20.464], [-3.989, 5.07, 20.461], [2.077, 4.198, 20.495], [-0.086, 10.693, 20.412], [-7.009, 5.498, 20.394], [-0.955, 4.637, 20.403], [-3.552, 8.09, 20.425], [2.506, 7.221, 20.416]]}}, {"contact_face": "(100)", "contact_strains_percent": [5.0, 5.0], "area_angstrom2": 37.4, "formula": "As10Te16Y11Zn15", "electron_barrier_eV": 0.5, "hole_barrier_eV": 1.46, "interface_energy_J_per_m2": 0.38, "rough_electron_barriers_at_the_semiconductors_upper_and_lower_faces_from_the_field_in_its_middle_eV": [1.21, -0.21], "k_mesh": [4, 4, 1], "largest_force_eV_per_angstrom": 0.051, "relaxation_settled": true, "thickest_mixed_layer_angstrom": 0.0, "contact_atoms": 21, "contact_atoms_over_3.6_angstrom_from_the_semiconductors": 14, "structure_from_the_learned_potential": {"lattice_angstrom": [[4.324, 4.324, 0.0], [-4.324, 4.324, 0.0], [-2.172, 2.14, 39.244]], "species": ["As", "As", "Y", "Y", "Y", "Y", "As", "As", "Y", "Te", "Te", "Zn", "Zn", "Te", "Te", "Zn", "Zn", "Te", "Te", "Zn", "Zn", "Te", "Te", "Zn", "Zn", "Te", "Te", "Zn", "Zn", "Te", "Te", "Zn", "Zn", "Te", "Te", "Zn", "Zn", "Te", "Te", "Zn", "As", "As", "Y", "Y", "Y", "Y", "As", "As", "Y", "Y", "As", "As"], "cartesian_positions_angstrom": [[-2.158, 4.342, -16.091], [2.168, 4.342, -16.091], [0.008, 2.182, -16.118], [0.007, 6.5, -16.088], [-2.157, 4.338, -13.283], [2.175, 4.335, -13.282], [0.005, 6.504, -13.211], [0.005, 2.179, -13.176], [0.003, 2.173, -10.421], [-2.164, 4.328, -10.032], [2.161, 4.336, -10.031], [-0.002, 4.506, -8.418], [-0.002, 8.465, -8.424], [0.0, 2.162, -7.002], [-0.0, 6.488, -6.816], [2.162, 6.486, -5.35], [2.162, 2.162, -5.35], [-2.162, 4.324, -3.822], [2.162, 4.324, -3.822], [4.324, 4.324, -2.293], [0.0, 4.324, -2.293], [0.0, 2.162, -0.764], [0.0, 6.486, -0.764], [2.162, 6.486, 0.764], [2.162, 2.162, 0.764], [-2.162, 4.324, 2.293], [2.162, 4.324, 2.293], [4.324, 4.324, 3.822], [0.0, 4.324, 3.822], [0.0, 2.162, 5.35], [0.0, 6.486, 5.35], [2.162, 6.484, 6.888], [2.162, 2.159, 6.877], [2.159, 4.313, 8.402], [-2.166, 4.328, 8.404], [4.318, 4.318, 9.943], [-0.003, 4.32, 9.94], [-0.163, 2.158, 11.458], [0.15, 6.479, 11.46], [-2.169, 6.471, 12.618], [2.154, 4.188, 14.488], [-2.172, 4.464, 14.488], [-0.133, 2.162, 14.578], [0.117, 6.485, 14.578], [2.156, 4.271, 17.383], [-2.168, 4.379, 17.38], [-0.046, 2.164, 17.42], [0.029, 6.486, 17.42], [-0.012, 2.159, 20.27], [0.005, 6.483, 20.27], [-2.169, 4.334, 20.281], [2.155, 4.311, 20.274]]}, "structure_relaxed_in_r2scan": {"lattice_angstrom": [[4.324, 4.324, 0.0], [-4.324, 4.324, 0.0], [-2.172, 2.142, 39.237]], "species": ["As", "As", "Y", "Y", "Y", "Y", "As", "As", "Y", "Te", "Te", "Zn", "Zn", "Te", "Te", "Zn", "Zn", "Te", "Te", "Zn", "Zn", "Te", "Te", "Zn", "Zn", "Te", "Te", "Zn", "Zn", "Te", "Te", "Zn", "Zn", "Te", "Te", "Zn", "Zn", "Te", "Te", "Zn", "As", "As", "Y", "Y", "Y", "Y", "As", "As", "Y", "Y", "As", "As"], "cartesian_positions_angstrom": [[-2.16, 4.342, -16.077], [2.17, 4.341, -16.077], [0.004, 2.18, -16.09], [0.005, 6.503, -16.05], [-2.158, 4.34, -13.24], [2.167, 4.34, -13.24], [0.006, 6.498, -13.178], [0.005, 2.179, -13.192], [0.002, 2.172, -10.417], [-2.162, 4.332, -10.024], [2.166, 4.332, -10.024], [0.002, 4.49, -8.438], [0.001, 8.487, -8.44], [-0.0, 2.164, -6.949], [0.0, 6.489, -6.817], [2.162, 6.486, -5.35], [2.162, 2.162, -5.35], [-2.162, 4.324, -3.822], [2.162, 4.324, -3.822], [4.324, 4.324, -2.293], [0.0, 4.324, -2.293], [0.0, 2.162, -0.764], [0.0, 6.486, -0.764], [2.162, 6.486, 0.764], [2.162, 2.162, 0.764], [-2.162, 4.324, 2.293], [2.162, 4.324, 2.293], [4.324, 4.324, 3.822], [0.0, 4.324, 3.822], [0.0, 2.162, 5.35], [0.0, 6.486, 5.35], [2.162, 6.485, 6.89], [2.162, 2.16, 6.883], [2.159, 4.317, 8.394], [-2.165, 4.327, 8.395], [4.32, 4.321, 9.941], [-0.003, 4.321, 9.94], [-0.155, 2.159, 11.442], [0.146, 6.483, 11.443], [-2.167, 6.477, 12.579], [2.156, 4.21, 14.475], [-2.168, 4.437, 14.472], [-0.089, 2.162, 14.601], [0.078, 6.486, 14.601], [2.156, 4.294, 17.404], [-2.168, 4.352, 17.398], [-0.042, 2.161, 17.421], [0.032, 6.485, 17.421], [-0.008, 2.161, 20.294], [-0.003, 6.484, 20.294], [-2.167, 4.333, 20.274], [2.157, 4.312, 20.282]]}}], "notes_on_the_results": {"notes": ["in cells 1 and 2 the two interfaces together are rich in the semiconductor's anions, as the search could choose among a face's endings and add atoms; a real contact with fewer to draw on could have another barrier", "at electron barriers under 0.19 eV the Fermi level is inside r²SCAN's own conduction band, whose electrons may hold the barrier up", "in 1 of its 3 cells the two crystals have mixed, so the interface isn't abrupt: the barrier there is that of the mixed layer found, and not of the contact's own crystal and face, and the interface energy includes the heat of that reaction, as far as this thin cell and short search let it go", "the search could add or remove atoms at the chemical potentials given, as if from a reservoir, and the interface energy includes what that gained; had the two crystals been their only source, with pure elements left over, the same cells would give 1.17 J/m², or less if those elements reacted in turn", "the calculated gap is 0.2 to 0.4 eV narrower than the measured one"]}, "run_times": ["structure search with the learned potential PET-MAD, 4 runs (52 to 134 atoms): 393 to 854 s each on 16 vCPUs (AMD EPYC).", "r²SCAN relaxation in our DFT code, 3 runs (52 to 134 atoms): 78 to 405 s each on 16 vCPUs (AMD EPYC).", "r²SCAN single point in our DFT code (109 atoms): 500 s on 16 vCPUs (AMD EPYC).", "r²SCAN single point in our DFT code (134 atoms): 217 s on 60 vCPUs (Intel Xeon).", "r²SCAN single point in our DFT code (52 atoms): 52 s on 16 vCPUs (AMD EPYC)."]}